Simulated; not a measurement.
{"step": "Mo(CH2CHCH2)Cp(CO)2* → Mo(CH2CCH2)Cp(CO)2* + H*", "abbreviations": {"Cp": "cyclopentadienyl, C5H5"}, "face": "Mo(321)", "about": "Part of a network of reactions for the thermal atomic layer deposition of Mo on itself. The slab was cut from the crystal at rev-vdW-DF2's lattice (a = 3.149 Å), and is 8.2 Å thick, with its lowest 45% of atoms held. It has narrow (110) terraces, between close-packed steps. In rev-vdW-DF2's tests of this slab with Cl, CO and an adatom, a finer k-mesh than the energies' moved an energy of adsorption by up to 0.02 eV (0.9%), a wider cell (where the site was the same) by 0.010 eV (0.5%), and more held layers by 0.007 eV (0.4%), where the percentages are of those energies' mean size.", "method": "Plane-wave PAW DFT in our DFT code. rev-vdW-DF2 made the structures and vibrations, from starts that learned potentials proposed, and r²SCAN+rVV10, optB88-vdW and RPBE are single points on those structures. optB88-vdW is close kin to rev-vdW-DF2, so their agreement shows little, and RPBE has no dispersion, so it binds large fragments too weakly. A star marks what is adsorbed. Each fragment is alone in its cell on a clean face, where a film that grows is crowded and rough. Energies are electronic, with no zero-point energy unless they say so. The slab is Mo99, with its lowest 45 atoms held, in a cell of 1.67 nm² by 25 Å, with a dipole correction. Its k-mesh is 2×2 shifted for structures and 2×2 shifted for energies, which are extrapolated from a Gaussian smearing of 0.2 eV. Each energy had a search for lower electronic states. rev-vdW-DF2's also tested for a magnet, and the other methods have spin only where it found one. Wavenumbers are with the slab held still, so by the reduced mass the stretch of a bond to one of its atoms is too low, by up to about half where that atom is much the lighter. Reactants and products are each at their lowest found, and apart, from runs that aren't among those timed here. For a metal complex that any cycle doses, a whole silane, H2, O2, O3 and N2O, that is only among the forms in which it lands from the gas. Free molecules and solids were relaxed in rev-vdW-DF2 too, in cells and meshes of their own, and each method has one cutoff for them and the slab. Atoms count as bonded within 1.22 times the sum of their covalent radii plus 0.1 Å, and hollows of different stacking aren't told apart.", "search": "The learned potential PET-MAD began 18 scans and 40 guesses with the bonds half made, and refined the lowest, which it also tried at 24 other places. Another learned potential climbed from 32 copies of the lowest tops. A second search began from a low pose of Mo(CH2CHCH2)Cp(CO)2* that DFT had relaxed, and DFT also tried pulling that apart. DFT tried 3 of the lowest paths, and a lower one may exist. Moves between sites and conformers are taken to be faster than the step. One calculator jumped between all these structures, which is the likely cause of any warning on its trajectory's energy.", "known_errors": ["Against 15 barriers of small molecules on Ru, Rh, Ir and NiAl, derived from measurements (three are those of functionals that match molecular beams, one of them RPBE), the mean absolute error was 0.41 eV (46% of the mean size) in rev-vdW-DF2, 0.50 (55%) in r²SCAN+rVV10, 0.35 (39%) in optB88-vdW and 0.16 (18%) in RPBE. On average rev-vdW-DF2 put the 7 from the gas 0.56 eV (77%) too low, the 5 splittings on the surface 0.29 eV (31%) too low and the 3 recombinations 0.28 eV (22%) too high. In rev-vdW-DF2, 29 differences between them of over 0.2 eV (0.87 on average) were 58% off, and 86% had the right sign. So rev-vdW-DF2 missed our pass mark (0.2 eV and 25%, with differences under 50% off and 85% right in sign). RPBE met it. Trends between faces are barely tested. No measured case had a halogen, a precursor or a large ligand, or was on Mo or a silicide.", "In all 26 whole reactions that were checked against tabulated enthalpies (of metal halides, carbonyls and RuO₄), all four methods put the way from the gaseous precursor to the film too far uphill, by a mean 1.6 to 1.9 eV a molecule (47% to 57% of the mean size). Their spread doesn't show this error, and how it's shared among the steps is unknown.", "A random 162 steps were searched again on PET-MAD alone, about three times as hard and from another seed. In rev-vdW-DF2 its top was over 0.1 eV lower (about 14% of a typical barrier) in 24, and that much higher in 11. Only 10 of the lower ones were converged saddles that lead to the products, and those were at most 0.5 eV lower.", "As a test of the program alone, VASP made r²SCAN+rVV10 single points on the same structures for 1099 steps of smaller fragments without spin. Its barriers differed from our DFT code's by a mean 0.004 eV (0.6% of their mean size), and by at most 0.03."], "outcome": "The top is a saddle that was converged on DFT's forces, with a negative curvature along its mode. DFT relaxations from its two sides gave the structures before and after it. Those could stop at 0.05 eV/Å, so either may be a shelf and no true minimum.", "top_above_the_reactants_eV": {"rev-vdW-DF2": 0.78, "r²SCAN+rVV10": 0.8, "optB88-vdW": 0.54, "RPBE": 0.04, "range": "0.76 eV, 141% of their mean size (0.26 eV without RPBE)"}, "top_above_the_free_molecule_eV": {"rev-vdW-DF2": -4.9, "r²SCAN+rVV10": -5.55, "optB88-vdW": -4.64, "RPBE": -2.31, "range": "3.24 eV, 74% of their mean size (0.91 eV without RPBE)", "signs": "agree"}, "reaction_energy_eV": {"rev-vdW-DF2": -0.5, "r²SCAN+rVV10": -0.65, "optB88-vdW": -0.59, "RPBE": -0.62, "range": "0.15 eV, 25% of their mean size (0.15 eV without RPBE)", "signs": "agree"}, "rates": {"about": "By transition-state theory, at kT/h over the highest in free energy of the top and the two sides, with no tunnelling, diffusion or count of equivalent paths. Where two fragments meet, a constant is per site, and is to be multiplied by both coverages. The adsorbate's atoms vibrate harmonically on a rigid slab, with imaginary modes and those under 50 cm⁻¹ raised to that, which understates the entropy of what is loosely bound.", "°C": [200, 300, 400], "forward": {"rev-vdW-DF2_zero_point_change_to_the_top_eV": 0.02, "rev-vdW-DF2_prefactor_over_the_top_at_300_°C_per_s": "1.2e+13", "log10_rate_constant_per_s": {"rev-vdW-DF2": [4.5, 6.1, 7.1], "r²SCAN+rVV10": [4.3, 5.9, 7.0], "optB88-vdW": [7.2, 8.2, 9.0], "RPBE": [12.5, 12.6, 12.7], "range": [8.2, 6.7, 5.7], "range_without_RPBE": [2.9, 2.3, 2.0]}}, "backward": {"rev-vdW-DF2_zero_point_change_to_the_top_eV": 0.05, "rev-vdW-DF2_prefactor_over_the_top_at_300_°C_per_s": "1.2e+13", "log10_rate_constant_per_s": {"rev-vdW-DF2": [-1.1, 1.4, 3.1], "r²SCAN+rVV10": [-3.0, -0.1, 1.8], "optB88-vdW": [0.5, 2.7, 4.3], "RPBE": [5.4, 6.8, 7.7], "range": [8.4, 6.9, 5.9], "range_without_RPBE": [3.5, 2.8, 2.5]}}, "from_the_gas": {"about": "Of an ideal gas that is trapped at every collision, and then either leaves or takes this step, on 15 sites a nm².", "collisions_per_site_and_s_at_10_Pa": [5000.0, 4600.0, 4200.0], "log10_chance_per_collision": {"rev-vdW-DF2": [0.0, 0.0, 0.0], "r²SCAN+rVV10": [0.0, 0.0, 0.0], "optB88-vdW": [0.0, 0.0, 0.0], "RPBE": [0.0, 0.0, 0.0], "range": [0.0, 0.0, 0.0], "range_without_RPBE": [0.0, 0.0, 0.0]}}}, "in_rev-vdW-DF2": {"apart": {"Mo(CH2CHCH2)Cp(CO)2*": "Mo to 6 Mo; C to 3 Mo (×3); H to 1 Mo (×3); C to 1 Mo (×6); C to 2 Mo; O to 1 Mo (×2)", "Mo(CH2CCH2)Cp(CO)2*": "Mo to 3 Mo; C to 2 Mo (×2); H to 1 Mo (×2); C to 3 Mo; C to 4 Mo (×2); O to 2 Mo; O to 3 Mo", "H*": "H to 2 Mo"}, "along_the_path": {"before": {"eV_against_the_top_on_the_structures_mesh": -0.46, "parting_C5–H6_Å": 1.15, "bonded": "Mo to 2 Mo; C to 3 Mo (×2); H to 1 Mo; C to 1 Mo; C to 2 Mo (×2); O to 3 Mo; O to 1 Mo"}, "top": {"eV_against_the_top_on_the_structures_mesh": 0.0, "parting_C5–H6_Å": 1.69, "bonded": "Mo to 2 Mo; C to 3 Mo (×2); C to 1 Mo; C to 2 Mo (×2); O to 3 Mo; O to 1 Mo"}, "after": {"eV_against_the_top_on_the_structures_mesh": -0.18, "parting_C5–H6_Å": 2.35, "bonded": "Mo to 2 Mo; C to 3 Mo (×2); C to 1 Mo; C to 2 Mo (×2); O to 3 Mo; O to 1 Mo"}}, "at_the_top": {"bonds_to_the_slab_Å": {"Mo1–Mo(s)": [2.65, 2.95], "C2–Mo(s)": [2.41, 2.43, 2.48], "C5–Mo(s)": [2.06], "C7–Mo(s)": [2.33, 2.51], "C20–Mo(s)": [2.08, 2.21, 2.33], "O21–Mo(s)": [2.2, 2.22, 2.31], "C22–Mo(s)": [2.14, 2.36], "O23–Mo(s)": [2.13]}, "own_bonds_Å": {"Mo1–C5": 2.29, "C2–C5": 1.48, "Mo1–H6": 1.74, "C5–C7": 1.47, "Mo1–C10": 2.37, "Mo1–C12": 2.35, "C10–C12": 1.43, "Mo1–C14": 2.34, "C12–C14": 1.42, "Mo1–C16": 2.33, "C14–C16": 1.42, "Mo1–C18": 2.35, "C10–C18": 1.42, "C16–C18": 1.43, "Mo1–C20": 2.16, "C20–O21": 1.41, "Mo1–C22": 2.04, "C22–O23": 1.27}, "bader_charge_e": -2.6, "bader_charges_e": {"Mo1": 1.27, "C2": -0.39, "C5": -0.38, "C7": -0.33, "C10": -0.12, "C12": -0.12, "C14": -0.1, "C16": -0.13, "C18": -0.12, "C20": -0.36, "O21": -1.11, "C22": 0.14, "O23": -1.12}, "work_function_eV": {"clean": 4.46, "with_it": 3.94}, "d_band_centre_of_the_bonded_atoms_when_clean_eV": -0.18, "largest_move_of_a_slab_atom_Å": 0.23, "wavenumbers_cm-1": "694i 51 63 76 109 129 160 172 185 267 275 305 316 327 331 349 352 361 375 416 431 442 489 496 513 558 591 600 605 651 692 757 798 817 822 825 832 851 864 892 904 915 991 1000 1008 1036 1052 1055 1111 1123 1175 1250 1272 1331 1352 1355 1372 1414 1422 1774 2628 2742 2788 3057 3122 3132 3145 3149 3162", "structure_Å": "Mo1 0.00 0.00 2.43; C2 2.71 -1.60 1.26; H3 3.81 -1.79 1.41; H4 2.15 -2.55 1.47; C5 2.21 -0.44 2.03; H6 1.07 -1.26 2.97; C7 3.14 0.70 2.10; H8 4.22 0.42 2.18; H9 2.87 1.54 2.74; C10 0.62 1.13 4.41; H11 1.66 1.17 4.73; C12 -0.31 0.10 4.76; H13 -0.12 -0.76 5.39; C14 -1.56 0.41 4.13; H15 -2.47 -0.19 4.19; C16 -1.39 1.61 3.39; H17 -2.14 2.09 2.78; C18 -0.04 2.06 3.57; H19 0.40 2.94 3.12; C20 -0.01 1.18 0.62; O21 -0.81 2.32 0.44; C22 -1.40 -1.40 1.94; O23 -2.44 -2.04 2.31; Mo(s) 1.86 0.40 0.18; Mo(s) -0.52 -1.02 0.03; Mo(s) 1.58 -2.59 -0.72; Mo(s) 4.01 -1.32 -0.74; Mo(s) 4.30 1.64 0.08; Mo(s) -0.52 1.15 -1.53; Mo(s) -0.17 4.09 -0.69; Mo(s) -2.66 2.77 -0.69; Mo(s) -2.71 -2.34 0.22"}}, "notes": ["Whatever has over nine atoms other than H is in a wider cell than the rest. Each energy is taken against its own cell's clean slab."], "doubts": ["Some of these results are doubtful; see the notes after them."], "notes_on_the_results": {"doubts": ["Mo(CH2CHCH2)Cp(CO)2* has a ring that lies on the slab, and holds its Mo by only one carbon, so it's well on the way to splitting."]}, "run_times": ["a search for a fragment's poses with the learned potential PET-MAD (122 atoms): 4,320 s on 16 vCPUs (Intel Xeon).", "a search for a step's saddles with the learned potential PET-MAD, 2 runs (122 atoms): 1,348 to 2,935 s each on 16 vCPUs (AMD EPYC, Intel Xeon).", "rev-vdW-DF2 search for a saddle and its ends in our DFT code, with the learned potential PET-MAD choosing the steps, 4 runs (122 atoms): 1,694 to 8,354 s each on 16 vCPUs (AMD EPYC, Intel Xeon).", "rev-vdW-DF2 relaxation of a slab in our DFT code (99 atoms): 82 s on 16 vCPUs (AMD EPYC).", "rev-vdW-DF2 single point on a slab in our DFT code, with a search for lower electronic states, 3 runs (99 to 122 atoms): 57 to 800 s each on 16 vCPUs (AMD EPYC).", "r²SCAN+rVV10 single point on a slab in our DFT code, with a search for lower electronic states, 2 runs (99 to 122 atoms): 197 to 305 s each on 16 vCPUs (AMD EPYC).", "optB88-vdW single point on a slab in our DFT code, with a search for lower electronic states, 2 runs (99 to 122 atoms): 90 to 177 s each on 16 vCPUs (AMD EPYC, Intel Xeon).", "RPBE single point on a slab in our DFT code, with a search for lower electronic states, 2 runs (99 to 122 atoms): 51 to 65 s each on 16 vCPUs (AMD EPYC).", "searches for saddles and their ends with a learned potential, and not DFT (122 atoms): 29 s on one shared H100.", "rev-vdW-DF2 force constants of an adsorbate by finite differences in our DFT code, 4 runs (122 atoms): 987 to 1,606 s each on 16 vCPUs (AMD EPYC)."]}